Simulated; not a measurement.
{"formula": "Fe2(HPO3)3", "space_group": "P6_3/m", "property": "electric field gradients and quadrupole couplings", "method": {"name": "r²SCAN+U (U = 2.5 eV on Fe)", "program": "dft", "known_error": "In our tests on 74 crystals, none a known magnet or with a U, 83 quadrupole couplings lay typically 10% from the measured ones, but small ones can be far off, and in four salts with nearly degenerate d orbitals Fe's Mössbauer splittings were mostly 1.6 to 3 times too large."}, "notes": ["The gradients are for atoms at rest. Vzz is the tensor's principal value of largest size. A coupling is the size of eQVzz/h, for the isotope's tabulated quadrupole moment Q (Stone, IAEA, INDC(NDS)-0833, 2021). A site's number counts its element's sites in the structure's order.", "The gradients are those of the magnetic state, whose order, uneven filling of the orbitals or slight distortion can give a site a gradient or an asymmetry that the structure's symmetry forbids. Where it makes a site's atoms differ, the largest is given. An NQR line leaves out the hyperfine field of that order, which would split it.", "Our tests had no ²H. Where water or a CH₃, NH₃ or NH₄ group turns, a measured coupling is an average, and can be far smaller.", "The remaining notes are on the crystal's structure and ground state.", "In our tests on oxides, the gap in r²SCAN with a U missed measured ones by 0.5 eV on average, and was about as often too wide as too narrow.", "r²SCAN+U can choose the wrong magnetic order, or give one to a crystal that really has none."], "structure": {"cell": {"a": 8.055, "c": 7.4}, "sites": [["Fe", "4f", "1/3", "2/3", 0.0483], ["H", "6h", 0.0244, 0.1824, 0.25], ["P", "6h", 0.3554, 0.0465, 0.25], ["O", "6h", 0.1282, 0.5139, 0.25], ["O", "12i", 0.1632, 0.7308, 0.5779]], "relaxed_in": "r²SCAN+U (U = 2.5 eV on Fe)", "starting_structure": "a measured one from the Crystallography Open Database"}, "values": {"sites": {"Fe": {"Vzz_1e21_V_per_m2": 0.85, "asymmetry": 0.0}, "H": {"Vzz_1e21_V_per_m2": 1.77, "asymmetry": 0.01, "isotope": "2H", "quadrupole_coupling_size_MHz": 0.123, "highest_NQR_line_MHz": 0.092}, "P": {"Vzz_1e21_V_per_m2": -2.62, "asymmetry": 0.29}, "O1": {"Vzz_1e21_V_per_m2": 8.8, "asymmetry": 0.56, "Vzz_axis": "at right angles to c (towards a neighbouring P)", "isotope": "17O", "quadrupole_coupling_size_MHz": 5.45, "highest_NQR_line_MHz": 1.55}, "O2": {"Vzz_1e21_V_per_m2": 9.31, "asymmetry": 0.24, "Vzz_axis": "towards a neighbouring P", "isotope": "17O", "quadrupole_coupling_size_MHz": 5.76, "highest_NQR_line_MHz": 1.71}}}, "ground_state": {"method": "r²SCAN+U", "program": "dft", "energy_above_hull_meV_per_atom": 65, "magnetic_order": "antiferromagnetic"}, "notes_on_the_results": {"notes": ["By Löwdin's projections, O1's p orbital along the axis of Vzz holds 1.58 electrons, and the two across it 1.80 each on average; O2's p orbital along the axis of Vzz holds 1.57 electrons, and the two across it 1.79 each on average. These counts move charge from anions to cations, so they compare only between sites with like neighbours, and to about 0.03 electron. In our tests such counts followed large changes of a gradient, but not always those of about 10%."]}, "run_times": {"this_property": ["r²SCAN+U single point with electric field gradients (34 atoms, 5×5×5 k-mesh, spin-polarised): 28 s on 16 vCPUs (AMD EPYC).", "r²SCAN+U single point (34 atoms, 5×5×5 k-mesh, spin-polarised): 56 s on 16 vCPUs (AMD EPYC).", "Together these used 22 vCPU-minutes."]}}